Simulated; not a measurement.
{"formula": "K2OsO2(OH)4", "space_group": "I4/mmm", "property": "orbital make-up of the electronic states", "method": {"name": "r²SCAN, with Löwdin's projections of the states", "program": "our DFT code", "known_error": "In our tests on 61 crystals, our DFT code and VASP agreed within 0.05 eV on a centre and 1 point on a share nine times in ten, but another choice of orbitals often changes a share by 10 to 60% of itself, and typically moves a centre by 0.1 eV, or by 0.3 for an early metal's d and 0.7 for a metal's p."}, "notes": ["Our DFT code projects the states on free atoms' orbitals, made orthogonal by Löwdin's method, and our own script averages over energy, so counts and shares are approximate.", "A shell's centre is the mean energy of the middle 80% of its filled states, over all its element's atoms, and its marks are the means around their 10% and 90% points. Its count includes its share of the bonds, so a formally empty shell has one too.", "What a shell has below the lowest energy that is counted, as in the 2s bands of N, O and F, is left out, so its count can be short.", "Energies are from the valence-band top, and states are counted down to −12 eV, or −17 for K 3p. A shell may have gaps between its marks, so its centre is a mean and needn't be a level. Weight in a distant band can pull a mark far out, and the centre too.", "The shares of the highest filled and the lowest empty state are means over any states that are degenerate with them. Those within 0.3 eV can differ, since a flatter band nearby can outweigh that state.", "The rest of the states lies in shells that aren't named, such as most elements' outer s, or in no orbital, as between the atoms. Most metals' empty p shells aren't projected on, so their neighbours' counts and shares take in part of that weight.", "These states are calculated without spin–orbit coupling, which would split Os 5d."], "caution": "The crystal's structure or ground state is in some doubt; see the notes after the results.", "values": {"filled_shells": {"K 3p": {"electrons_per_atom": 6.0, "centre_eV": -12.82, "lower_mark_eV": -13.0, "upper_mark_eV": -12.7}, "Os 5d": {"electrons_per_atom": 5.1, "centre_eV": -5.73, "lower_mark_eV": -9.2, "upper_mark_eV": -0.2}, "O 2p": {"electrons_per_atom": 5.0, "centre_eV": -4.07, "lower_mark_eV": -8.4, "upper_mark_eV": -2.0}, "H 1s": {"electrons_per_atom": 0.3, "centre_eV": -8.57, "lower_mark_eV": -9.7, "upper_mark_eV": -6.7}}, "shares_within_0.3_eV_of_the_valence_band_top_percent": {"Os 5d": 50, "O 2p": 46, "the rest": 4}, "shares_within_0.3_eV_of_the_conduction_band_bottom_percent": {"Os 5d": 48, "O 2p": 47, "H 1s": 1, "the rest": 4}, "shares_of_the_highest_filled_state_percent": {"Os 5d": 50, "O 2p": 48, "the rest": 2}, "shares_of_the_lowest_empty_state_percent": {"Os 5d": 48, "O 2p": 47, "the rest": 5}}, "structure": {"cell": {"a": 6.366, "c": 6.841}, "sites": [["K", "4d", 0, 0.5, 0.25], ["Os", "2a", 0, 0, 0], ["O", "4e", 0, 0, 0.2594], ["O", "8h", 0.2198, 0.2198, 0], ["H", "8h", 0.3261, 0.3261, 0]], "relaxed_in": "r²SCAN", "starting_structure": "a calculated one from the Materials Project"}, "ground_state": {"method": "r²SCAN", "program": "our DFT code", "energy_above_hull_meV_per_atom": 250, "magnetic_order": "none"}, "notes_on_the_results": {"notes": ["The highest energy at which K 3p holds most of the states is −12.54 eV, and the next band begins 2.45 eV above that.", "The remaining notes are on the crystal's structure and ground state.", "In r²SCAN, a gap as narrow as this crystal's is often half the real one, or less."]}, "run_times": {"this_property": ["Our DFT code, r²SCAN single point with density of states (13 atoms, 7×7×7 k-mesh, 12×12×12 k-mesh for the density of states): 11 s on 16 vCPUs (AMD EPYC)."]}}